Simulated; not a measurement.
{"formula": "K4EuP2S8", "space_group": "Ibam", "property": "shifts of the vibrations at Γ with pressure", "method": {"name": "harmonic modes at Γ, from force constants by displacements in r²SCAN+rVV10, in cells with 2% less and more volume, with the shape and atoms relaxed, in the same magnetic order", "program": "The DFT code, with our own scripts for the modes and their slopes", "known_error": "We haven't tested a magnet's slopes against measurement, but in 14 insulators without moments, half of 62 measured slopes, all under 10 cm⁻¹ per GPa, were met within 0.4."}, "notes": ["A Grüneisen parameter is −d ln ν/d ln V, and a slope is that times the frequency over the bulk modulus, both at zero pressure and 0 K.", "Under 50 cm⁻¹ neither a Grüneisen parameter nor a slope counts as a value, since a small error in the forces can change them much.", "In our tests, two codes' Grüneisen parameters differed by up to 0.15 for lines above 170 cm⁻¹, and mostly by up to 0.4 for those from 90 to 150, and none under 90 was compared. For a line near 90 cm⁻¹ that pressure softens fast, they were −5.9 and −4.4.", "Polar modes are taken at their transverse frequencies.", "The remaining notes are on the crystal's structure and ground state.", "r²SCAN can make the volume of a compound of divalent Eu 5% too small.", "r²SCAN puts europium's filled 4f states too high, so the real gap may be much wider than r²SCAN's.", "r²SCAN+rVV10 can choose the wrong magnetic order, or give one to a crystal that really has none."], "caution": "Some of these results are doubtful; see the notes after them.", "values": {"highest_mode_slope_cm-1_per_GPa": 5.5, "highest_mode_gruneisen_parameter": 0.24, "least_gruneisen_parameter_of_modes_from_50_cm-1": 0.11, "modes": [{"frequency_cm-1": 46, "symmetry": "B3u", "allowed_in": "infrared", "gruneisen_parameter": null, "slope_cm-1_per_GPa": null, "kinetic_energy_and_motion": "K 46%, S 37%, Eu 17%"}, {"frequency_cm-1": 49, "symmetry": "B1u", "allowed_in": "infrared", "gruneisen_parameter": null, "slope_cm-1_per_GPa": null, "kinetic_energy_and_motion": "S 66%, K 31%; turns PS₄ groups"}, {"frequency_cm-1": 51, "symmetry": "B3g", "allowed_in": "Raman", "gruneisen_parameter": 2.2, "slope_cm-1_per_GPa": 4.3, "kinetic_energy_and_motion": "S 60%, K 38%; turns PS₄ groups"}, {"frequency_cm-1": 55, "symmetry": "B2g", "allowed_in": "Raman", "gruneisen_parameter": 4.0, "slope_cm-1_per_GPa": 8.6, "kinetic_energy_and_motion": "K 75%, Eu 16%"}, {"frequency_cm-1": 58, "symmetry": "B1g", "allowed_in": "Raman", "gruneisen_parameter": 2.0, "slope_cm-1_per_GPa": 4.6, "kinetic_energy_and_motion": "S 66%, K 21%; shifts PS₄ groups"}, {"frequency_cm-1": 62, "symmetry": "Ag", "allowed_in": "Raman", "gruneisen_parameter": 2.8, "slope_cm-1_per_GPa": 6.8, "kinetic_energy_and_motion": "K 97%"}, {"frequency_cm-1": 62, "symmetry": "B2g", "allowed_in": "Raman", "gruneisen_parameter": 0.9, "slope_cm-1_per_GPa": 2.2, "kinetic_energy_and_motion": "S 51%, Eu 35%"}, {"frequency_cm-1": 65, "symmetry": "Au", "allowed_in": "neither Raman nor infrared", "gruneisen_parameter": 3.3, "slope_cm-1_per_GPa": 8.4, "kinetic_energy_and_motion": "K 92%"}, {"frequency_cm-1": 66, "symmetry": "B3g", "allowed_in": "Raman", "gruneisen_parameter": 0.9, "slope_cm-1_per_GPa": 2.4, "kinetic_energy_and_motion": "Eu 77%, S 21%"}, {"frequency_cm-1": 71, "symmetry": "B2u", "allowed_in": "infrared", "gruneisen_parameter": 3.5, "slope_cm-1_per_GPa": 9.7, "kinetic_energy_and_motion": "K 75%"}, {"frequency_cm-1": 72, "symmetry": "B3u", "allowed_in": "infrared", "gruneisen_parameter": 3.6, "slope_cm-1_per_GPa": 10.1, "kinetic_energy_and_motion": "K 91%"}, {"frequency_cm-1": 72, "symmetry": "B1g", "allowed_in": "Raman", "gruneisen_parameter": 0.4, "slope_cm-1_per_GPa": 1.1, "kinetic_energy_and_motion": "Eu 49%, S 33%"}, {"frequency_cm-1": 73, "symmetry": "B2u", "allowed_in": "infrared", "gruneisen_parameter": 1.8, "slope_cm-1_per_GPa": 5.0, "kinetic_energy_and_motion": "K 52%, S 29%, Eu 16%"}, {"frequency_cm-1": 75, "symmetry": "B1u", "allowed_in": "infrared", "gruneisen_parameter": 1.1, "slope_cm-1_per_GPa": 3.1, "kinetic_energy_and_motion": "Eu 48%, K 32%, S 20%"}, {"frequency_cm-1": 76, "symmetry": "B3g", "allowed_in": "Raman", "gruneisen_parameter": 0.8, "slope_cm-1_per_GPa": 2.4, "kinetic_energy_and_motion": "K 50%, S 39%"}, {"frequency_cm-1": 81, "symmetry": "B1g", "allowed_in": "Raman", "gruneisen_parameter": 2.0, "slope_cm-1_per_GPa": 6.3, "kinetic_energy_and_motion": "K 64%, S 17%, Eu 15%"}, {"frequency_cm-1": 84, "symmetry": "B2u", "allowed_in": "infrared", "gruneisen_parameter": 1.6, "slope_cm-1_per_GPa": 5.4, "kinetic_energy_and_motion": "K 43%, S 42%"}, {"frequency_cm-1": 84, "symmetry": "B2g", "allowed_in": "Raman", "gruneisen_parameter": 1.4, "slope_cm-1_per_GPa": 4.5, "kinetic_energy_and_motion": "S 47%, Eu 34%, K 17%"}, {"frequency_cm-1": 88, "symmetry": "B1u", "allowed_in": "infrared", "gruneisen_parameter": 2.5, "slope_cm-1_per_GPa": 8.7, "kinetic_energy_and_motion": "K 89%"}, {"frequency_cm-1": 90, "symmetry": "Ag", "allowed_in": "Raman", "gruneisen_parameter": 0.8, "slope_cm-1_per_GPa": 2.8, "kinetic_energy_and_motion": "K 47%, S 46%"}, {"frequency_cm-1": 91, "symmetry": "Au", "allowed_in": "neither Raman nor infrared", "gruneisen_parameter": 1.8, "slope_cm-1_per_GPa": 6.3, "kinetic_energy_and_motion": "S 77%, K 22%; turns PS₄ groups"}, {"frequency_cm-1": 94, "symmetry": "Ag", "allowed_in": "Raman", "gruneisen_parameter": 1.6, "slope_cm-1_per_GPa": 5.7, "kinetic_energy_and_motion": "K 59%, S 31%"}, {"frequency_cm-1": 96, "symmetry": "B3u", "allowed_in": "infrared", "gruneisen_parameter": 1.4, "slope_cm-1_per_GPa": 5.3, "kinetic_energy_and_motion": "K 42%, S 31%, Eu 17%"}, {"frequency_cm-1": 97, "symmetry": "B2g", "allowed_in": "Raman", "gruneisen_parameter": 1.9, "slope_cm-1_per_GPa": 7.1, "kinetic_energy_and_motion": "K 48%, S 43%"}, {"frequency_cm-1": 98, "symmetry": "B1g", "allowed_in": "Raman", "gruneisen_parameter": 2.1, "slope_cm-1_per_GPa": 8.1, "kinetic_energy_and_motion": "K 64%, S 19%"}, {"frequency_cm-1": 98, "symmetry": "Au", "allowed_in": "neither Raman nor infrared", "gruneisen_parameter": 1.3, "slope_cm-1_per_GPa": 4.9, "kinetic_energy_and_motion": "S 61%, K 29%"}, {"frequency_cm-1": 103, "symmetry": "B1g", "allowed_in": "Raman", "gruneisen_parameter": 1.6, "slope_cm-1_per_GPa": 6.3, "kinetic_energy_and_motion": "K 52%, S 27%"}, {"frequency_cm-1": 106, "symmetry": "B3g", "allowed_in": "Raman", "gruneisen_parameter": 2.3, "slope_cm-1_per_GPa": 9.7, "kinetic_energy_and_motion": "K 56%, S 32%"}, {"frequency_cm-1": 110, "symmetry": "B2u", "allowed_in": "infrared", "gruneisen_parameter": 1.5, "slope_cm-1_per_GPa": 6.2, "kinetic_energy_and_motion": "K 50%, S 43%"}, {"frequency_cm-1": 110, "symmetry": "B3u", "allowed_in": "infrared", "gruneisen_parameter": 1.5, "slope_cm-1_per_GPa": 6.4, "kinetic_energy_and_motion": "S 45%, Eu 34%; stretches Eu–S"}, {"frequency_cm-1": 112, "symmetry": "B3g", "allowed_in": "Raman", "gruneisen_parameter": 2.2, "slope_cm-1_per_GPa": 9.6, "kinetic_energy_and_motion": "K 76%, S 23%"}, {"frequency_cm-1": 113, "symmetry": "B1u", "allowed_in": "infrared", "gruneisen_parameter": 2.2, "slope_cm-1_per_GPa": 9.7, "kinetic_energy_and_motion": "S 61%, K 19%, Eu 17%; stretches Eu–S"}, {"frequency_cm-1": 113, "symmetry": "B2g", "allowed_in": "Raman", "gruneisen_parameter": 1.8, "slope_cm-1_per_GPa": 8.1, "kinetic_energy_and_motion": "S 77%, K 17%; turns PS₄ groups"}, {"frequency_cm-1": 114, "symmetry": "Ag", "allowed_in": "Raman", "gruneisen_parameter": 2.3, "slope_cm-1_per_GPa": 10.3, "kinetic_energy_and_motion": "S 61%, K 31%"}, {"frequency_cm-1": 117, "symmetry": "B2u", "allowed_in": "infrared", "gruneisen_parameter": 1.4, "slope_cm-1_per_GPa": 6.4, "kinetic_energy_and_motion": "S 52%, Eu 40%; stretches Eu–S"}, {"frequency_cm-1": 123, "symmetry": "B2g", "allowed_in": "Raman", "gruneisen_parameter": 2.4, "slope_cm-1_per_GPa": 11.3, "kinetic_energy_and_motion": "S 53%, K 30%; shifts PS₄ groups"}, {"frequency_cm-1": 124, "symmetry": "B1g", "allowed_in": "Raman", "gruneisen_parameter": 1.3, "slope_cm-1_per_GPa": 6.4, "kinetic_energy_and_motion": "K 68%, S 32%"}, {"frequency_cm-1": 124, "symmetry": "Au", "allowed_in": "neither Raman nor infrared", "gruneisen_parameter": 2.5, "slope_cm-1_per_GPa": 12.0, "kinetic_energy_and_motion": "K 54%, S 43%"}, {"frequency_cm-1": 129, "symmetry": "Au", "allowed_in": "neither Raman nor infrared", "gruneisen_parameter": 1.7, "slope_cm-1_per_GPa": 8.3, "kinetic_energy_and_motion": "S 89%"}, {"frequency_cm-1": 131, "symmetry": "B3u", "allowed_in": "infrared", "gruneisen_parameter": 2.2, "slope_cm-1_per_GPa": 11.1, "kinetic_energy_and_motion": "S 47%, K 46%"}, {"frequency_cm-1": 136, "symmetry": "B1u", "allowed_in": "infrared", "gruneisen_parameter": 2.3, "slope_cm-1_per_GPa": 12.0, "kinetic_energy_and_motion": "S 50%, K 48%"}, {"frequency_cm-1": 137, "symmetry": "B3g", "allowed_in": "Raman", "gruneisen_parameter": 1.7, "slope_cm-1_per_GPa": 9.2, "kinetic_energy_and_motion": "S 60%, K 29%; turns PS₄ groups"}, {"frequency_cm-1": 138, "symmetry": "Ag", "allowed_in": "Raman", "gruneisen_parameter": 1.7, "slope_cm-1_per_GPa": 9.3, "kinetic_energy_and_motion": "S 64%, K 27%"}, {"frequency_cm-1": 143, "symmetry": "B3u", "allowed_in": "infrared", "gruneisen_parameter": 2.0, "slope_cm-1_per_GPa": 11.2, "kinetic_energy_and_motion": "K 61%, S 36%"}, {"frequency_cm-1": 147, "symmetry": "B2u", "allowed_in": "infrared", "gruneisen_parameter": 2.1, "slope_cm-1_per_GPa": 12.2, "kinetic_energy_and_motion": "K 47%, S 44%"}, {"frequency_cm-1": 147, "symmetry": "B3u", "allowed_in": "infrared", "gruneisen_parameter": 1.8, "slope_cm-1_per_GPa": 10.1, "kinetic_energy_and_motion": "K 71%, S 22%"}, {"frequency_cm-1": 148, "symmetry": "B1g", "allowed_in": "Raman", "gruneisen_parameter": 2.0, "slope_cm-1_per_GPa": 11.6, "kinetic_energy_and_motion": "K 55%, S 42%"}, {"frequency_cm-1": 148, "symmetry": "B1u", "allowed_in": "infrared", "gruneisen_parameter": 1.9, "slope_cm-1_per_GPa": 11.0, "kinetic_energy_and_motion": "K 50%, S 43%"}, {"frequency_cm-1": 151, "symmetry": "B1g", "allowed_in": "Raman", "gruneisen_parameter": 1.9, "slope_cm-1_per_GPa": 11.1, "kinetic_energy_and_motion": "K 60%, S 31%"}, {"frequency_cm-1": 154, "symmetry": "B3g", "allowed_in": "Raman", "gruneisen_parameter": 1.9, "slope_cm-1_per_GPa": 11.4, "kinetic_energy_and_motion": "S 47%, K 45%"}, {"frequency_cm-1": 154, "symmetry": "Ag", "allowed_in": "Raman", "gruneisen_parameter": 2.2, "slope_cm-1_per_GPa": 13.4, "kinetic_energy_and_motion": "S 55%, K 38%"}, {"frequency_cm-1": 196, "symmetry": "B2u", "allowed_in": "infrared", "gruneisen_parameter": 0.73, "slope_cm-1_per_GPa": 5.5, "kinetic_energy_and_motion": "S 95%; bends PS₄ groups"}, {"frequency_cm-1": 196, "symmetry": "B3u", "allowed_in": "infrared", "gruneisen_parameter": 0.69, "slope_cm-1_per_GPa": 5.2, "kinetic_energy_and_motion": "S 95%; bends PS₄ groups"}, {"frequency_cm-1": 199, "symmetry": "B1u", "allowed_in": "infrared", "gruneisen_parameter": 0.65, "slope_cm-1_per_GPa": 5.1, "kinetic_energy_and_motion": "S 93%; bends PS₄ groups"}, {"frequency_cm-1": 202, "symmetry": "B2g", "allowed_in": "Raman", "gruneisen_parameter": 0.6, "slope_cm-1_per_GPa": 4.7, "kinetic_energy_and_motion": "S 98%; bends PS₄ groups"}, {"frequency_cm-1": 202, "symmetry": "B3g", "allowed_in": "Raman", "gruneisen_parameter": 0.67, "slope_cm-1_per_GPa": 5.2, "kinetic_energy_and_motion": "S 96%; bends PS₄ groups"}, {"frequency_cm-1": 203, "symmetry": "B1g", "allowed_in": "Raman", "gruneisen_parameter": 0.86, "slope_cm-1_per_GPa": 6.8, "kinetic_energy_and_motion": "S 91%; bends PS₄ groups"}, {"frequency_cm-1": 205, "symmetry": "Ag", "allowed_in": "Raman", "gruneisen_parameter": 0.73, "slope_cm-1_per_GPa": 5.8, "kinetic_energy_and_motion": "S 98%; bends PS₄ groups"}, {"frequency_cm-1": 212, "symmetry": "Au", "allowed_in": "neither Raman nor infrared", "gruneisen_parameter": 0.57, "slope_cm-1_per_GPa": 4.7, "kinetic_energy_and_motion": "S 100%; bends PS₄ groups"}, {"frequency_cm-1": 262, "symmetry": "B2u", "allowed_in": "infrared", "gruneisen_parameter": 0.28, "slope_cm-1_per_GPa": 2.9, "kinetic_energy_and_motion": "S 82%, P 18%; bends PS₄ groups"}, {"frequency_cm-1": 262, "symmetry": "B1g", "allowed_in": "Raman", "gruneisen_parameter": 0.31, "slope_cm-1_per_GPa": 3.1, "kinetic_energy_and_motion": "S 83%, P 16%; bends PS₄ groups"}, {"frequency_cm-1": 262, "symmetry": "B1u", "allowed_in": "infrared", "gruneisen_parameter": 0.22, "slope_cm-1_per_GPa": 2.2, "kinetic_energy_and_motion": "S 84%, P 15%; bends PS₄ groups"}, {"frequency_cm-1": 263, "symmetry": "B3u", "allowed_in": "infrared", "gruneisen_parameter": 0.11, "slope_cm-1_per_GPa": 1.1, "kinetic_energy_and_motion": "S 81%, P 18%; bends PS₄ groups"}, {"frequency_cm-1": 266, "symmetry": "Ag", "allowed_in": "Raman", "gruneisen_parameter": 0.13, "slope_cm-1_per_GPa": 1.3, "kinetic_energy_and_motion": "S 84%, P 15%; bends PS₄ groups"}, {"frequency_cm-1": 267, "symmetry": "B2g", "allowed_in": "Raman", "gruneisen_parameter": 0.25, "slope_cm-1_per_GPa": 2.6, "kinetic_energy_and_motion": "S 85%, P 15%; bends PS₄ groups"}, {"frequency_cm-1": 270, "symmetry": "B3g", "allowed_in": "Raman", "gruneisen_parameter": 0.23, "slope_cm-1_per_GPa": 2.4, "kinetic_energy_and_motion": "S 83%, P 17%; bends PS₄ groups"}, {"frequency_cm-1": 275, "symmetry": "B1g", "allowed_in": "Raman", "gruneisen_parameter": 0.24, "slope_cm-1_per_GPa": 2.6, "kinetic_energy_and_motion": "S 83%, P 16%; bends PS₄ groups"}, {"frequency_cm-1": 275, "symmetry": "B2u", "allowed_in": "infrared", "gruneisen_parameter": 0.24, "slope_cm-1_per_GPa": 2.6, "kinetic_energy_and_motion": "S 83%, P 17%; bends PS₄ groups"}, {"frequency_cm-1": 275, "symmetry": "Au", "allowed_in": "neither Raman nor infrared", "gruneisen_parameter": 0.27, "slope_cm-1_per_GPa": 2.9, "kinetic_energy_and_motion": "S 83%, P 15%; bends PS₄ groups"}, {"frequency_cm-1": 277, "symmetry": "B3u", "allowed_in": "infrared", "gruneisen_parameter": 0.23, "slope_cm-1_per_GPa": 2.5, "kinetic_energy_and_motion": "S 84%, P 15%; bends PS₄ groups"}, {"frequency_cm-1": 279, "symmetry": "Ag", "allowed_in": "Raman", "gruneisen_parameter": 0.23, "slope_cm-1_per_GPa": 2.5, "kinetic_energy_and_motion": "S 86%; bends PS₄ groups"}, {"frequency_cm-1": 422, "symmetry": "B1g", "allowed_in": "Raman", "gruneisen_parameter": 0.3, "slope_cm-1_per_GPa": 4.9, "kinetic_energy_and_motion": "S 100%; stretches P–S symmetrically"}, {"frequency_cm-1": 424, "symmetry": "B2u", "allowed_in": "infrared", "gruneisen_parameter": 0.31, "slope_cm-1_per_GPa": 5.2, "kinetic_energy_and_motion": "S 100%; stretches P–S symmetrically"}, {"frequency_cm-1": 426, "symmetry": "B3u", "allowed_in": "infrared", "gruneisen_parameter": 0.33, "slope_cm-1_per_GPa": 5.5, "kinetic_energy_and_motion": "S 100%; stretches P–S symmetrically"}, {"frequency_cm-1": 428, "symmetry": "Ag", "allowed_in": "Raman", "gruneisen_parameter": 0.35, "slope_cm-1_per_GPa": 5.9, "kinetic_energy_and_motion": "S 99%; stretches P–S symmetrically"}, {"frequency_cm-1": 531, "symmetry": "B2u", "allowed_in": "infrared", "gruneisen_parameter": 0.28, "slope_cm-1_per_GPa": 5.8, "kinetic_energy_and_motion": "P 61%, S 39%; stretches P–S antisymmetrically"}, {"frequency_cm-1": 543, "symmetry": "B3u", "allowed_in": "infrared", "gruneisen_parameter": 0.32, "slope_cm-1_per_GPa": 6.7, "kinetic_energy_and_motion": "P 63%, S 37%; stretches P–S antisymmetrically"}, {"frequency_cm-1": 544, "symmetry": "B1g", "allowed_in": "Raman", "gruneisen_parameter": 0.27, "slope_cm-1_per_GPa": 5.7, "kinetic_energy_and_motion": "P 62%, S 38%; stretches P–S antisymmetrically"}, {"frequency_cm-1": 545, "symmetry": "Ag", "allowed_in": "Raman", "gruneisen_parameter": 0.32, "slope_cm-1_per_GPa": 6.7, "kinetic_energy_and_motion": "P 63%, S 37%; stretches P–S antisymmetrically"}, {"frequency_cm-1": 552, "symmetry": "B1u", "allowed_in": "infrared", "gruneisen_parameter": 0.23, "slope_cm-1_per_GPa": 5.0, "kinetic_energy_and_motion": "P 63%, S 37%; stretches P–S antisymmetrically"}, {"frequency_cm-1": 554, "symmetry": "B2g", "allowed_in": "Raman", "gruneisen_parameter": 0.25, "slope_cm-1_per_GPa": 5.3, "kinetic_energy_and_motion": "P 62%, S 38%; stretches P–S antisymmetrically"}, {"frequency_cm-1": 561, "symmetry": "B3g", "allowed_in": "Raman", "gruneisen_parameter": 0.23, "slope_cm-1_per_GPa": 5.0, "kinetic_energy_and_motion": "P 62%, S 38%; stretches P–S antisymmetrically"}, {"frequency_cm-1": 564, "symmetry": "B1g", "allowed_in": "Raman", "gruneisen_parameter": 0.35, "slope_cm-1_per_GPa": 7.7, "kinetic_energy_and_motion": "P 62%, S 38%; stretches P–S antisymmetrically"}, {"frequency_cm-1": 572, "symmetry": "B2u", "allowed_in": "infrared", "gruneisen_parameter": 0.37, "slope_cm-1_per_GPa": 8.2, "kinetic_energy_and_motion": "P 63%, S 37%; stretches P–S antisymmetrically"}, {"frequency_cm-1": 576, "symmetry": "B3u", "allowed_in": "infrared", "gruneisen_parameter": 0.3, "slope_cm-1_per_GPa": 6.6, "kinetic_energy_and_motion": "P 62%, S 38%; stretches P–S antisymmetrically"}, {"frequency_cm-1": 579, "symmetry": "Ag", "allowed_in": "Raman", "gruneisen_parameter": 0.28, "slope_cm-1_per_GPa": 6.2, "kinetic_energy_and_motion": "P 62%, S 37%; stretches P–S antisymmetrically"}, {"frequency_cm-1": 580, "symmetry": "Au", "allowed_in": "neither Raman nor infrared", "gruneisen_parameter": 0.24, "slope_cm-1_per_GPa": 5.5, "kinetic_energy_and_motion": "P 61%, S 39%; stretches P–S antisymmetrically"}], "bulk_modulus_GPa": 26, "percent_change_of_axes_for_1_percent_of_volume": {"a": 0.31, "b": 0.43, "c": 0.26}}, "structure": {"cell": {"a": 8.722, "b": 17.993, "c": 9.676}, "sites": [["K", "8g", 0, 0.2425, 0.25], ["K", "8j", 0.122, 0.4175, 0], ["Eu", "4a", 0, 0, 0.25], ["P", "8j", 0.2042, 0.1292, 0], ["S", "8j", 0.0267, 0.8949, 0], ["S", "8j", 0.2457, 0.2403, 0], ["S", "16k", 0.2026, 0.4195, 0.3289]], "relaxed_in": "r²SCAN+rVV10", "starting_structure": "a measured one from the Crystallography Open Database"}, "ground_state": {"method": "r²SCAN+rVV10", "program": "dft", "energy_above_hull_meV_per_atom": 0, "magnetic_order": "ferromagnetic", "kind_of_order_is_decided_in_this_method": false}, "notes_on_the_results": {"notes": ["In its harmonic spectrum, by frozen waves, a mode at Γ or on the zone's boundary is too soft, beside the calculation's noise, to be sure of its frequency or that it's real.", "The remaining notes are on the crystal's structure and ground state.", "The magnetic order is undecided, since the lowest states are too close to rank with confidence."]}, "run_times": {"this_property": ["r²SCAN+rVV10 relaxation in a fixed cell, 6 runs (30 atoms, 72 k-points, spin-polarised): from 46 s (1 step) to 2.0 min (6 steps) on 16 vCPUs (AMD EPYC), summing to 7.7 min.", "r²SCAN+rVV10 finite-difference Γ-point phonons with their ground state, 4 runs (30 atoms, spin-polarised): from 30 min (32 k-points) to 90 min (135 k-points) on 16 vCPUs, summing to 4.0 h.", "Together these used 66 vCPU-hours."]}}